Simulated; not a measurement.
{"formula": "ZnNiFeF6", "space_group": "P4_2nm", "property": "lattice thermal conductivity", "of": {"temperature_K": 300}, "method": {"name": "the phonons' Boltzmann equation with three-phonon, four-phonon and isotope scattering but none by spins, and wave-like tunnelling between branches, on forces from r²SCAN+U", "program": "The DFT code, phono3py 4.13 and FourPhonon 1.3, with our own scripts for the force constants", "known_error": "In our test of r²SCAN near 300 K on 44 crystals that are bonded in three dimensions, it lay typically 13% above single crystals' measured values and 50% above polycrystals', and one in ten was off by a factor of 2. None of those was a metal or a magnet, or held hydrogen."}, "notes": ["The crystal is taken as perfectly ordered, and any mixing of its elements on one kind of site, as in a solid solution, would usually lower the conductivity, and greatly if their masses differ widely.", "The conductivity is a mean over directions, for the perfect lattice as it is at 0 K, whether or not that survives to this temperature.", "The force constants were fitted to the forces in 78 randomly displaced supercells, with Born charges found by perturbation theory with PBEsol+U, on the crystal as relaxed in that, with a U of 3.5 eV on Fe and 6.2 eV on Ni.", "The forces are those of the ferrimagnetic state that was calculated, at 0 K. Heat that the spins carry is left out, and so is their scattering of phonons. That scattering would lower the lattice's part, above all where the spins are disordered. In our test at 300 K, MnF₂, MnO and MnTe, and NiO and Fe₂O₃ with a U, came out at 0.7 to 1.4 times their measured conductivities, but Cr₂O₃ at 3.4 times.", "The strongest bonds set the cubic forces' share, which says little of a loosely held atom.", "The carriers' medians are weighted by the heat that each mode carries, and that of the free path needn't be the product of the other two. These medians follow whichever modes still carry the heat, so more scattering can raise them.", "Branches are counted from the lowest at each wavevector.", "The phonons' mesh has 405 wavevectors, and a listed mode's share of the heat is that of all its equivalent wavevectors together. The modes nearest Γ also stand for the longer waves that the mesh misses, so their shares, and those of the lowest frequencies, depend on the mesh.", "Tunnelling between branches is in the conductivity, and is left out of the shares of the heat and of the medians.", "An element's sites are numbered in the order in which the structure lists them.", "The heat capacity and the diffusivity too are the vibrations' alone.", "Wavevectors q are in the reciprocal axes of the conventional cell.", "The remaining notes are on the crystal's structure and ground state.", "In our tests on five chlorides and bromides, the gap in r²SCAN with a U was up to 1.5 eV too narrow. We have tested no fluoride, whose gap may be several eV too narrow.", "r²SCAN+U can choose the wrong magnetic order, or give one to a crystal that really has none."], "caution": "The crystal's structure or ground state is in some doubt; see the notes after the results.", "structure": {"cell": {"a": 4.691, "c": 9.511}, "sites": [["Zn", "2a", 0, 0, 0], ["Ni", "2a", 0, 0, 0.3345], ["Fe", "2a", 0, 0, 0.6676], ["F", "4c", 0.1947, 0.1947, 0.1688], ["F", "4c", 0.1981, 0.1981, 0.4953], ["F", "4c", 0.2002, 0.2002, 0.8382]], "relaxed_in": "r²SCAN+U (U = 2.4 eV on Ni and 2.5 eV on Fe)", "starting_structure": "a calculated one from the Alexandria database"}, "values": {"conductivity_W_per_m_K": 7.4, "conductivity_by_axis_W_per_m_K": {"a": 6.9, "b": 6.9, "c": 8.3}, "isotopically_pure_conductivity_W_per_m_K": 7.5, "conductivity_in_100_nm_grains_W_per_m_K": 5.6, "conductivity_by_axis_within_one_100_nm_grain_W_per_m_K": {"a": 5.3, "b": 5.3, "c": 6.2}, "frequency_below_which_heat_is_carried_in_100_nm_grains_cm-1": {"50%": 88, "90%": 203}, "percent_of_heat_by_the_lowest_three_branches_in_100_nm_grains": 51, "lattice_thermal_diffusivity_mm2_per_s": 2.4, "isochoric_heat_capacity_MJ_per_m3_K": 3.05, "heat_carriers": {"median_free_path_nm": 19, "median_speed_km_per_s": 2.8, "median_lifetime_ps": 6.1, "percent_of_heat_capacity_that_carries_half_the_heat": 1.5}, "frequency_below_which_heat_is_carried_cm-1": {"50%": 74, "90%": 190}, "percent_of_heat_by_frequency_cm-1": {"0 to 25": 6, "25 to 50": 28, "50 to 75": 17, "75 to 100": 18, "100 to 125": 10, "125 to 150": 6, "150 to 175": 3, "175 to 200": 4, "200 to 225": 3, "225 to 250": 1, "over 250": 4}, "percent_of_heat_by_branch": {"1": 28, "2": 19, "3": 14, "4": 4, "5": 4, "6": 3, "7 to 54": 28}, "modes_that_carry_the_most_heat": [{"branch": 1, "at": "q = (1/9, 0, 1/5)", "equivalent_wavevectors": 8, "frequency_cm-1": 29, "speed_km_per_s": 2.7, "lifetime_ps": 58, "percent_of_heat": 3.9}, {"branch": 3, "at": "q = (1/9, 0, 1/5)", "equivalent_wavevectors": 8, "frequency_cm-1": 63, "speed_km_per_s": 5.8, "lifetime_ps": 10, "percent_of_heat": 3.2}, {"branch": 3, "at": "q = (1/9, 0, 0)", "equivalent_wavevectors": 4, "frequency_cm-1": 43, "speed_km_per_s": 5.3, "lifetime_ps": 20, "percent_of_heat": 3.1}, {"branch": 3, "at": "q = (0, 0, 1/5)", "equivalent_wavevectors": 2, "frequency_cm-1": 46, "speed_km_per_s": 6.5, "lifetime_ps": 30, "percent_of_heat": 3.0}, {"branch": 1, "at": "q = (1/9, 0, 0)", "equivalent_wavevectors": 4, "frequency_cm-1": 22, "speed_km_per_s": 2.8, "lifetime_ps": 52, "percent_of_heat": 2.3}, {"branch": 2, "at": "q = (1/9, 0, 1/5)", "equivalent_wavevectors": 8, "frequency_cm-1": 39, "speed_km_per_s": 3.8, "lifetime_ps": 17, "percent_of_heat": 2.2}, {"branch": 2, "at": "q = (1/9, 0, 0)", "equivalent_wavevectors": 4, "frequency_cm-1": 34, "speed_km_per_s": 4.3, "lifetime_ps": 22, "percent_of_heat": 2.2}, {"branch": 1, "at": "q = (2/9, 1/9, 0)", "equivalent_wavevectors": 8, "frequency_cm-1": 47, "speed_km_per_s": 4.9, "lifetime_ps": 13, "percent_of_heat": 2.1}], "heat_capacity_weighted_anharmonic_linewidth_percent_of_frequency": 2.4, "cubic_forces_at_classical_thermal_displacements_percent_of_harmonic": 22, "four_phonon_percent_of_heat_carrying_phonons_scattering": 10, "tunnelling_percent_of_conductivity": 9}, "ground_state": {"method": "r²SCAN+U", "program": "dft", "energy_above_hull_meV_per_atom": 4, "magnetic_order": "ferrimagnetic", "kind_of_order_is_decided_in_this_method": false}, "notes_on_the_results": {"notes": ["The conductivity would be 10% higher without four-phonon scattering, and unchanged in the relaxation-time approximation.", "Our own correction for the longest sound waves, which phono3py's mesh samples poorly, gives 10% of the conductivity.", "The grains' walls are taken to scatter every phonon. The conductivity in grains includes 0.65 W/(m K) of tunnelling, which was calculated again with the walls' scattering added to the modes' widths. The values by axis within one grain include tunnelling.", "Tunnelling isn't calculated again for the mean values without four-phonon scattering and with one isotope of each element, but is held at 0.64 W/(m K).", "By the fitted force constants, the lowest optical mode at Γ is 59 cm⁻¹, moving the atoms mostly perpendicular to c, with 100% of its kinetic energy on F (36% on F3 and 35% on F2); and the lowest mode of the waves that double the cell, at Z, is 47 cm⁻¹, moving the atoms mostly perpendicular to c, with 37% of its kinetic energy on F (13% on F3 and 13% on F2), 23% on Zn, 20% on Ni and 19% on Fe. A mode can be low because its atoms are heavy, so these shares needn't show which atom is held most loosely.", "A separate calculation of its harmonic spectrum, by frozen waves, found no imaginary mode at its own wavevectors.", "The remaining notes are on the crystal's structure and ground state.", "The magnetic order is undecided, since the lowest states are too close to rank with confidence.", "The gap depends on the order: in r²SCAN+U and on the same k-points, another state, with opposed spins and no net moment, has a gap that is 0.14 eV wider."]}, "run_times": {"this_property": ["Drawing of randomly displaced supercells: 2 s on 4 vCPUs (Intel Xeon).", "r²SCAN+U single point, 82 runs (spin-polarised): from 25 s (54 atoms, 2×2×2 k-mesh) to 3.1 min (90 atoms, 2×2×2 k-mesh) on 16 vCPUs, summing to 96 min.", "PBEsol+U single point, 5 runs (18 atoms, spin-polarised): from 7 s (32 k-points, light settings) to 19 s (75 k-points) on 4 vCPUs (AMD EPYC), summing to 60 s.", "PBEsol+U search for the lowest filling of the orbitals, 2 runs (18 atoms, 18 k-points, spin-polarised, light settings): 6 to 21 s each on 4 vCPUs (AMD EPYC).", "PBEsol+U relaxation (18 atoms, 75 k-points, spin-polarised, 5 steps): 12 s on 16 vCPUs (AMD EPYC).", "PBEsol+U single point with band energies (18 atoms, 192 k-points, bands at 59 k-points, spin-polarised): 33 s on 16 vCPUs (AMD EPYC).", "PBEsol+U single point with band energies (18 atoms, 192 k-points, bands at 3 k-points, spin-polarised): 17 s on 4 vCPUs (AMD EPYC).", "PBEsol+U DFPT permittivity and Born charges with their ground state (18 atoms, 64 k-points, spin-polarised): 1.7 min on 16 vCPUs (AMD EPYC).", "phono3py and FourPhonon, phonon Boltzmann transport with three-phonon scattering and randomly sampled four-phonon processes, after a fit of force constants to given forces (18 atoms, 405 three-phonon q-points): 2.8 min on 16 vCPUs (Intel Xeon).", "Together these used 27 vCPU-hours."]}}